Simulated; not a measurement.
{"formula": "CaPtGa2", "space_group": "Cmcm", "property": "pair of antisites", "of": {"defect": "Ga and Pt on each other's sites", "charge": 0}, "method": {"name": "r²SCAN supercell, relaxed in a fixed cell", "program": "dft", "known_error": "It wasn't checked against measurement; in our tests larger cells changed it by up to 0.52 eV, and may change it by more where the two atoms aren't neighbours or leave their sites."}, "notes": ["Two nearby atoms of unlike elements, from among Ca, Ga and Pt, were exchanged in a supercell of 48 atoms that repeats every 10.3 Å, and all atoms were relaxed in the fixed cell.", "The values leave out spin–orbit coupling."], "structure": {"cell": {"a": 4.259, "b": 10.263, "c": 6.984}, "sites": [["Ca", "4c", 0, 0.0712, 0.25], ["Pt", "4c", 0, 0.7889, 0.25], ["Ga", "8f", 0, 0.3547, 0.0553]], "relaxed_in": "r²SCAN", "starting_structure": "a calculated one from the Materials Cloud three-dimensional crystals database, as copied in the data set Massive Atomic Diversity"}, "values": {"energy_to_exchange_two_nearby_atoms_eV": 1.14}, "ground_state": {"method": "r²SCAN", "program": "dft", "energy_above_hull_meV_per_atom": 0, "magnetic_order": "none"}, "notes_on_the_results": {"notes": ["The cheapest pair that stays exchanged is Ga–Pt (2.59 Å), whose exchange takes 1.14 eV.", "The mean distance to the atoms that were nearest to each site goes from 2.64 to 2.74 Å with Pt on Ga's site (2 Pt and 2 Ga, which end at 2.59 to 2.87 Å) and from 2.65 to 2.76 Å with Ga on Pt's site (1 Ca, 1 Pt and 5 Ga, which end at 2.59 to 3.04 Å). The only distance that shortens by 0.4 Å or more, to under 3.6 Å, is Ga–Pt, from 3.08 to 2.55 Å.", "A learned potential (PET-OMat) gave DFT its first guesses, and found no other low minimum by pushing the atoms around this pair, leaving aside any in which it goes back. Also relaxed: Ga–Pt (2.62 Å), 0.01 eV higher. Ca–Pt (3.09 Å) doesn't count, since on relaxing one of the two atoms goes back to its own site. Further pairs were relaxed only with that potential, which puts Ca–Ga (3.11 Å), Ca–Ga (3.36 Å), Ca–Ga (3.21 Å) and Ca–Pt (2.90 Å) higher, though it can misrank them."]}, "run_times": {"this_property": ["The learned potential PET-OMat, relaxations of a supercell with an antisite pair (48 atoms, 7 defect positions): 45 s on 16 vCPUs (AMD EPYC).", "r²SCAN relaxation in a fixed cell, 4 runs (48 atoms, 3×3×3 k-mesh): from 77 s (4 steps) to 2.6 min (16 steps) on 16 vCPUs (Intel Xeon), summing to 7.0 min.", "r²SCAN single point, 9 runs: from 54 s (8 atoms, 1,152 k-points) to 6.9 min (48 atoms, 192 k-points) on 16 vCPUs (Intel Xeon), summing to 23 min.", "r²SCAN single point (8 atoms, 162 k-points): 25 s on 4 vCPUs (Intel Xeon).", "Together these used 8.2 vCPU-hours.", "Its runs, timed or not, include those on the perfect crystal."]}}